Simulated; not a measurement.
{"formula": "K4EuP2S8", "space_group": "Ibam", "property": "electric field gradients and quadrupole couplings", "method": {"name": "r²SCAN+rVV10", "program": "dft", "known_error": "In our tests on 74 crystals, none a known magnet or with a U, 83 quadrupole couplings lay typically 10% from the measured ones, but small ones can be far off, and in four salts with nearly degenerate d orbitals Fe's Mössbauer splittings were mostly 1.6 to 3 times too large."}, "notes": ["The gradients are for atoms at rest. Vzz is the tensor's principal value of largest size. A coupling is the size of eQVzz/h, for the isotope's tabulated quadrupole moment Q (Stone, IAEA, INDC(NDS)-0833, 2021). A site's number counts its element's sites in the structure's order.", "Spin–orbit coupling is left out, which can move the gradients at and beside Eu. In our tests it moved some heavy elements' by next to nothing, and Bi's in Bi₂Se₃ by over half.", "We haven't compared a gradient at Eu with measurement, so the known error doesn't cover it.", "The gradients are those of the magnetic state, whose order, uneven filling of the orbitals or slight distortion can give a site a gradient or an asymmetry that the structure's symmetry forbids. Where it makes a site's atoms differ, the largest is given. An NQR line leaves out the hyperfine field of that order, which would split it.", "The remaining notes are on the crystal's structure and ground state.", "r²SCAN can make the volume of a compound of divalent Eu 5% too small.", "r²SCAN puts europium's filled 4f states too high, so the real gap may be much wider than r²SCAN's.", "r²SCAN+rVV10 can choose the wrong magnetic order, or give one to a crystal that really has none."], "caution": "The crystal's structure or ground state is in some doubt; see the notes after the results.", "structure": {"cell": {"a": 8.722, "b": 17.993, "c": 9.676}, "sites": [["K", "8g", 0, 0.2425, 0.25], ["K", "8j", 0.122, 0.4175, 0], ["Eu", "4a", 0, 0, 0.25], ["P", "8j", 0.2042, 0.1292, 0], ["S", "8j", 0.0267, 0.8949, 0], ["S", "8j", 0.2457, 0.2403, 0], ["S", "16k", 0.2026, 0.4195, 0.3289]], "relaxed_in": "r²SCAN+rVV10", "starting_structure": "a measured one from the Crystallography Open Database"}, "values": {"sites": {"K1": {"Vzz_1e21_V_per_m2": 1.93, "asymmetry": 0.48, "Vzz_axis": "along b", "isotope": "39K", "quadrupole_coupling_size_MHz": 2.81, "highest_NQR_line_MHz": 1.46}, "K2": {"Vzz_1e21_V_per_m2": 1.09, "asymmetry": 0.11, "Vzz_axis": "along b", "isotope": "39K", "quadrupole_coupling_size_MHz": 1.59, "highest_NQR_line_MHz": 0.795}, "Eu": {"Vzz_1e21_V_per_m2": 3.9, "asymmetry": 0.56, "isotope": "151Eu", "quadrupole_coupling_size_MHz": 85.3, "highest_NQR_line_MHz": 24.3}, "P": {"Vzz_1e21_V_per_m2": 1.29, "asymmetry": 0.4}, "S1": {"Vzz_1e21_V_per_m2": 17.4, "asymmetry": 0.13, "isotope": "33S", "quadrupole_coupling_size_MHz": 29.1, "highest_NQR_line_MHz": 14.6}, "S2": {"Vzz_1e21_V_per_m2": 18.6, "asymmetry": 0.06, "isotope": "33S", "quadrupole_coupling_size_MHz": 31.3, "highest_NQR_line_MHz": 15.7}, "S3": {"Vzz_1e21_V_per_m2": 17.8, "asymmetry": 0.04, "isotope": "33S", "quadrupole_coupling_size_MHz": 29.9, "highest_NQR_line_MHz": 15.0}}}, "ground_state": {"method": "r²SCAN+rVV10", "program": "dft", "energy_above_hull_meV_per_atom": 0, "magnetic_order": "ferromagnetic", "kind_of_order_is_decided_in_this_method": false}, "notes_on_the_results": {"notes": ["The remaining notes are on the crystal's structure and ground state.", "The magnetic order is undecided, since the lowest states are too close to rank with confidence."]}, "run_times": {"this_property": ["r²SCAN+rVV10 single point with electric field gradients (30 atoms, 80 k-points, spin-polarised): 1.7 min on 16 vCPUs (AMD EPYC)."]}}